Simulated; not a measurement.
{"material": "amorphous SiO₂/largely crystalline HfO₂ with an oxide layer of 50% P and 50% W", "family": "dipole layers between amorphous silica and largely crystalline hafnia", "design": {"dopant": "W", "codopant": "P", "share": 50}, "added_cations_1e14_per_cm2": {"P": 3.63, "W": 3.63}, "method": "Learned potentials made this structure. NEP89 quenched the two films, and PET-MAD relaxed them, and then, with every mass set to 25 u, melted the middle of the stack at 5000 K, held it at 3200 K for 4.5 ps, cooled it to 1400 K in 9 ps and then to 100 K, and relaxed it. r²SCAN at 500 eV (PAW, Γ point, dipole correction) then relaxed it for up to 12 steps, towards 0.12 eV/Å. Atoms tagged 0 stayed where the potentials put them, and those tagged 2 moved as one body. The undoped stacks' and crystalline oxides' values were calculated beforehand in the DFT code, with the same PAW files. A threshold shift is the vacuum step of a blank, which is the same stack with a layer of HfO₂, less this stack's. In trials with P alone, no chain of bonds joined the silica to the hafnia in 3 of 16 cells. The shift of such a cell is that of two separate faces with the oxide between them, and not of a bonded gate stack.", "check_against_measurements": "This method missed its check: for six elements, differences between mean shifts were 0.32 V off, where 0.25 was allowed and predicting no change gives 0.44. That supports a large change's direction, and not its size. The other quantities are unchecked. No measured shift was compared for P. No measured shift was compared for W.", "limits": "There is no silicon channel, gate metal or fixed charge, and the layer was put at the interface by hand. The potentials have no explicit long-range electrostatics. PET-MAD's energies favour large dipoles more than r²SCAN's do, so it probably exaggerates differences between layers. The slab's free faces can set its gap. The melt's height is fixed by an assumed volume for each oxide, which the added thickness mostly repeats.", "note": "This is one small glass. Its step scatters from glass to glass by 0.6 to 1.2 V, depending on the layer, so only the mean of many is a prediction. A state's shares are as the DFT code divides it among the atoms, and another division would give other shares.", "zero_of_the_shifts": "The blank only adds HfO₂ to HfO₂, which should shift nothing, yet its vacuum step lies 0.26 ± 0.05 V from that of the stack with no layer, for an unknown cause. So the zero of these shifts is unsure by about that much, and those from the blank were mostly more negative than the measured ones.", "threshold_shift_of_all_cells_V": {"mean": -0.335, "standard_error": 0.097, "cells": 124, "mean_from_the_stack_with_no_layer": -0.058}, "left_out_of_the_mean_because": "the gap was under 0.2 eV", "r2SCAN": {"vacuum_step_hafnia_less_silica_eV": -1.181, "slab_gap_eV": 0.014, "highest_filled_state_shares": {"O": 0.94, "Si": 0.01, "Hf": 0.03, "W": 0.0, "P": 0.02}, "lowest_empty_state_shares": {"O": 0.92, "Si": 0.02, "Hf": 0.02, "W": 0.01, "P": 0.03}, "threshold_shift_V": 0.447, "largest_force_left_eV_per_angstrom": 0.534, "dopants": {"P": {"effective_coordination_number": 3.7, "oxygen_bond_angstrom": 1.535, "share_of_its_oxygens_on_Si": 0.33, "share_of_its_oxygens_on_Hf": 0.47}, "W": {"effective_coordination_number": 4.2, "oxygen_bond_angstrom": 1.806, "share_of_its_oxygens_on_Si": 0.17, "share_of_its_oxygens_on_Hf": 0.56}}, "Si_O_Si_bridges": 42, "oxygens_on_one_Si": 11, "O_O_bonds": 0}, "structure_from_the_learned_potentials": {"cell_angstrom": [10.5, 10.5, 31.0], "elements": "O O Si O O O O O O O Si O O O Si Si O O Si Si O O Si Si O O Si O Si Si O Si Si Si Si Si O Si Si O Si O Si O O O O O Si O O O O O O Si O O O O O O O Si O O Si O O O O O O Hf Hf Hf O O O Hf O O O O O Hf O O O Hf Hf Hf O O O Hf O O O O O Hf O O O O O O O Hf O O O O Hf O Hf O O Hf Hf O O O Hf O O O O O Hf O Hf Hf Hf Hf O Hf O O O Hf O Hf W W O O O O P W P O W O P O O O O P O O O O O O O O O O O O", "tags": "101000101101001011110110100000111000111111111010111100001000001000010111221122212111221111121222212112122121221211111212211122222221111211122221111111111111111111111111111111", "positions_angstrom": [[8.222, 8.706, 10.227], [10.096, 2.97, 6.346], [1.015, 8.689, 11.016], [10.276, 7.886, 8.469], [8.275, 9.634, 7.826], [0.673, 5.413, 7.588], [8.567, 5.044, 10.566], [6.567, 9.819, 5.681], [1.171, 7.241, 10.22], [2.041, 8.908, 12.248], [7.968, 6.648, 6.695], [7.788, 6.146, 13.985], [10.433, 0.871, 7.891], [6.603, 4.826, 8.687], [8.531, 9.192, 11.732], [10.237, 1.318, 6.336], [4.976, 2.624, 13.12], [10.292, 1.65, 13.911], [9.616, 2.628, 12.831], [2.269, 4.915, 11.258], [8.426, 7.992, 5.839], [3.903, 1.135, 11.192], [5.925, 3.924, 12.926], [3.906, 7.888, 8.245], [3.412, 5.995, 10.841], [9.047, 0.356, 5.712], [1.273, 0.52, 8.722], [5.052, 3.951, 6.866], [8.095, 9.594, 6.213], [8.754, 8.41, 8.778], [6.378, 3.943, 11.346], [4.611, 7.075, 10.862], [3.322, 2.209, 10.145], [2.573, 0.771, 6.182], [4.541, 2.48, 7.316], [5.128, 10.182, 6.346], [0.984, 5.867, 15.003], [0.899, 1.799, 15.121], [0.976, 4.57, 14.029], [1.561, 3.272, 14.81], [6.94, 5.043, 10.273], [4.235, 8.248, 9.785], [4.736, 1.079, 12.602], [3.048, 3.539, 10.977], [1.956, 5.038, 12.819], [2.347, 10.496, 7.617], [1.083, 8.345, 15.452], [4.578, 6.407, 8.096], [9.878, 4.063, 10.301], [10.088, 4.141, 13.257], [0.843, 4.802, 10.406], [9.982, 2.738, 11.231], [7.896, 7.128, 8.264], [5.435, 1.147, 7.028], [3.135, 2.264, 6.52], [9.962, 4.317, 7.308], [6.119, 6.416, 10.648], [4.354, 2.448, 8.923], [2.32, 7.533, 8.006], [6.473, 6.124, 6.338], [8.878, 5.3, 6.585], [1.109, 0.936, 5.501], [7.65, 1.232, 10.245], [0.96, 6.769, 8.482], [9.624, 3.639, 8.755], [4.681, 8.892, 7.231], [5.628, 5.337, 7.489], [1.9, 1.799, 9.472], [3.78, 10.468, 5.422], [10.098, 8.873, 11.862], [1.773, 0.489, 14.961], [1.05, 9.891, 9.876], [5.774, 5.659, 23.567], [7.028, 2.157, 25.149], [3.264, 2.103, 20.98], [2.545, 9.339, 14.135], [8.497, 5.661, 23.754], [5.774, 2.158, 23.567], [5.736, 0.408, 25.523], [5.858, 6.049, 21.099], [5.735, 7.414, 25.523], [4.062, 0.054, 13.608], [9.913, 9.447, 19.887], [9.029, 7.806, 17.438], [0.482, 3.91, 25.515], [9.613, 7.41, 24.042], [2.126, 8.822, 20.022], [3.383, 3.368, 19.259], [9.789, 3.922, 22.002], [5.625, 9.148, 21.474], [5.956, 5.882, 17.82], [7.031, 9.156, 25.149], [7.02, 0.182, 21.343], [3.249, 2.16, 23.763], [5.777, 9.155, 23.565], [9.611, 3.91, 24.041], [0.482, 0.409, 25.516], [10.407, 7.434, 21.882], [8.498, 9.159, 23.755], [4.553, 3.478, 21.911], [4.629, 5.981, 19.415], [4.361, 7.412, 24.053], [7.193, 5.933, 19.362], [8.178, 7.408, 25.572], [2.923, 3.91, 25.575], [4.504, 7.44, 21.963], [5.735, 3.912, 25.524], [1.711, 0.766, 21.453], [8.176, 3.91, 25.567], [1.774, 9.158, 25.148], [1.753, 3.445, 21.352], [0.481, 7.409, 25.516], [3.097, 0.868, 19.183], [9.856, 5.318, 19.857], [0.55, 5.55, 21.363], [3.175, 9.293, 17.243], [0.191, 2.199, 21.366], [0.525, 5.654, 23.559], [6.952, 4.236, 21.276], [1.775, 5.657, 25.147], [7.03, 5.66, 25.148], [9.74, 0.396, 21.933], [4.502, 0.561, 21.944], [7.698, 10.32, 18.284], [9.612, 0.41, 24.043], [3.246, 9.162, 23.763], [2.922, 0.41, 25.578], [3.247, 5.661, 23.761], [0.521, 2.158, 23.561], [8.178, 0.408, 25.57], [4.363, 0.41, 24.054], [8.362, 2.253, 20.465], [6.349, 2.297, 21.555], [0.641, 9.316, 21.357], [8.492, 0.264, 20.026], [4.363, 3.912, 24.052], [5.389, 2.001, 19.84], [8.29, 4.235, 19.621], [7.142, 3.788, 14.032], [0.524, 9.155, 23.561], [8.495, 2.159, 23.754], [1.776, 2.159, 25.147], [2.921, 7.41, 25.576], [2.682, 5.21, 18.54], [3.311, 9.635, 18.924], [6.246, 7.169, 13.389], [4.355, 4.542, 17.313], [6.217, 0.451, 12.244], [9.041, 4.508, 15.551], [2.036, 5.963, 20.179], [0.139, 2.812, 17.948], [7.71, 8.851, 17.124], [1.857, 7.041, 15.6], [6.597, 3.743, 18.262], [4.946, 2.934, 18.211], [5.712, 7.9, 14.79], [7.754, 4.916, 14.993], [3.095, 7.37, 14.726], [4.955, 9.218, 19.55], [6.194, 7.803, 17.358], [9.212, 3.318, 18.002], [7.629, 0.798, 11.65], [6.924, 7.7, 21.236], [0.306, 1.938, 19.233], [7.539, 8.335, 12.676], [8.149, 1.874, 12.7], [2.244, 6.551, 17.007], [5.367, 5.427, 13.247], [1.175, 3.931, 17.885], [6.675, 5.3, 16.0], [0.312, 1.896, 16.678], [7.904, 9.43, 15.517], [4.829, 7.809, 12.281], [4.848, 1.724, 17.018]]}, "structure_after_r2SCAN": {"cell_angstrom": [10.5, 10.5, 31.0], "elements": "O O Si O O O O O O O Si O O O Si Si O O Si Si O O Si Si O O Si O Si Si O Si Si Si Si Si O Si Si O Si O Si O O O O O Si O O O O O O Si O O O O O O O Si O O Si O O O O O O Hf Hf Hf O O O Hf O O O O O Hf O O O Hf Hf Hf O O O Hf O O O O O Hf O O O O O O O Hf O O O O Hf O Hf O O Hf Hf O O O Hf O O O O O Hf O Hf Hf Hf Hf O Hf O O O Hf O Hf W W O O O O P W P O W O P O O O O P O O O O O O O O O O O O", "tags": "101000101101001011110110100000111000111111111010111100001000001000010111221122212111221111121222212112122121221211111212211122222221111211122221111111111111111111111111111111", "positions_angstrom": [[8.218, 8.662, 10.237], [10.096, 2.97, 6.346], [1.053, 8.727, 11.04], [10.276, 7.886, 8.469], [8.275, 9.634, 7.826], [0.673, 5.413, 7.588], [8.591, 5.087, 10.55], [6.567, 9.819, 5.681], [1.191, 7.276, 10.247], [2.067, 9.0, 12.27], [7.968, 6.648, 6.695], [7.819, 6.038, 13.782], [10.433, 0.871, 7.891], [6.603, 4.826, 8.687], [8.55, 9.142, 11.73], [10.237, 1.318, 6.336], [4.97, 2.584, 13.038], [10.282, 1.637, 13.738], [9.583, 2.625, 12.7], [2.272, 4.935, 11.181], [8.426, 7.992, 5.839], [3.839, 1.111, 11.159], [5.916, 3.867, 12.862], [3.906, 7.888, 8.245], [3.436, 5.992, 10.78], [9.047, 0.356, 5.712], [1.273, 0.52, 8.722], [5.052, 3.951, 6.866], [8.095, 9.594, 6.213], [8.754, 8.41, 8.778], [6.442, 3.908, 11.312], [4.615, 7.08, 10.815], [3.295, 2.214, 10.118], [2.573, 0.771, 6.182], [4.541, 2.48, 7.316], [5.128, 10.182, 6.346], [0.789, 5.924, 14.845], [0.84, 1.863, 14.958], [0.888, 4.621, 13.898], [1.492, 3.338, 14.682], [6.968, 5.044, 10.255], [4.269, 8.271, 9.773], [4.733, 1.046, 12.52], [3.04, 3.544, 10.966], [1.884, 5.089, 12.723], [2.347, 10.496, 7.617], [0.909, 8.406, 15.23], [4.578, 6.407, 8.096], [9.895, 4.108, 10.26], [9.973, 4.156, 13.175], [0.862, 4.838, 10.314], [10.024, 2.756, 11.15], [7.896, 7.128, 8.264], [5.435, 1.147, 7.028], [3.135, 2.264, 6.52], [9.962, 4.317, 7.308], [6.148, 6.414, 10.701], [4.354, 2.448, 8.923], [2.32, 7.533, 8.006], [6.473, 6.124, 6.338], [8.878, 5.3, 6.585], [1.109, 0.936, 5.501], [7.773, 1.151, 10.141], [0.96, 6.769, 8.482], [9.624, 3.639, 8.755], [4.681, 8.892, 7.231], [5.628, 5.337, 7.489], [1.877, 1.826, 9.445], [3.78, 10.468, 5.422], [10.115, 8.886, 11.88], [1.781, 0.611, 14.884], [1.038, 9.914, 9.887], [5.45, 5.744, 23.131], [6.705, 2.242, 24.713], [3.0, 2.162, 20.504], [2.587, 9.426, 14.18], [8.173, 5.746, 23.318], [5.45, 2.243, 23.131], [5.413, 0.493, 25.088], [5.559, 6.086, 20.826], [5.411, 7.499, 25.087], [4.131, 0.034, 13.577], [9.562, 9.486, 19.43], [8.677, 8.46, 16.511], [0.158, 3.995, 25.079], [9.289, 7.494, 23.606], [1.743, 8.931, 19.355], [3.173, 3.413, 18.797], [9.454, 4.037, 21.47], [5.272, 9.267, 21.044], [5.792, 6.047, 17.577], [6.707, 9.241, 24.713], [6.708, 0.231, 20.941], [2.925, 2.245, 23.327], [5.453, 9.239, 23.129], [9.287, 3.994, 23.605], [0.159, 0.494, 25.08], [10.158, 7.524, 21.429], [8.175, 9.243, 23.319], [4.244, 3.556, 21.462], [4.417, 6.018, 19.116], [4.037, 7.497, 23.617], [6.991, 6.044, 19.149], [7.854, 7.492, 25.136], [2.599, 3.994, 25.139], [4.186, 7.537, 21.534], [5.411, 3.997, 25.088], [1.444, 0.816, 20.978], [7.852, 3.994, 25.131], [1.45, 9.243, 24.712], [1.48, 3.506, 20.891], [0.157, 7.494, 25.08], [2.772, 0.935, 18.634], [9.655, 5.551, 19.413], [0.329, 5.643, 20.956], [3.096, 9.413, 16.598], [-0.06, 2.26, 21.004], [0.201, 5.738, 23.123], [6.68, 4.306, 21.004], [1.451, 5.742, 24.711], [6.706, 5.744, 24.712], [9.458, 0.453, 21.482], [4.196, 0.637, 21.503], [7.29, 10.596, 17.926], [9.288, 0.495, 23.607], [2.922, 9.247, 23.327], [2.598, 0.495, 25.142], [2.923, 5.746, 23.325], [0.198, 2.242, 23.125], [7.854, 0.493, 25.134], [4.039, 0.495, 23.618], [8.026, 2.325, 20.104], [6.054, 2.366, 21.152], [0.343, 9.397, 20.847], [8.198, 0.363, 19.666], [4.039, 3.997, 23.616], [5.089, 2.037, 19.431], [8.114, 4.356, 19.455], [7.075, 3.724, 14.048], [0.2, 9.24, 23.125], [8.171, 2.243, 23.318], [1.452, 2.244, 24.711], [2.597, 7.494, 25.14], [2.501, 5.282, 18.248], [2.999, 9.724, 18.33], [6.231, 7.091, 13.261], [4.231, 4.703, 16.952], [6.199, 0.45, 12.056], [9.065, 4.46, 15.408], [1.879, 6.058, 19.881], [-0.113, 2.918, 17.658], [7.166, 9.282, 16.634], [1.66, 7.103, 15.411], [6.427, 3.864, 18.07], [4.803, 3.07, 17.822], [5.728, 7.666, 14.75], [7.756, 4.899, 14.855], [2.951, 7.346, 14.607], [4.56, 9.332, 19.129], [5.947, 8.004, 17.23], [8.966, 3.456, 17.732], [7.635, 0.772, 11.565], [6.592, 7.783, 20.9], [-0.023, 1.99, 18.903], [7.544, 8.326, 12.704], [8.104, 1.904, 12.58], [1.994, 6.677, 16.852], [5.349, 5.365, 13.178], [0.933, 4.013, 17.637], [6.825, 5.396, 15.944], [0.064, 1.986, 16.416], [6.91, 10.091, 15.114], [4.808, 7.8, 12.259], [4.797, 1.901, 16.585]]}, "run_times": ["melt and quench of 2 cells with the learned potential PET-MAD, 64 runs (174 atoms): 2,220 to 6,675 s each on 4 vCPUs (AMD EPYC, Intel Xeon).", "r²SCAN relaxation, 128 runs (174 atoms): 137 to 687 s each on 16 vCPUs (AMD EPYC, Intel Xeon).", "HSE06 single point, 4 runs (174 atoms): 412 to 804 s each on 16 vCPUs (AMD EPYC, Intel Xeon)."]}